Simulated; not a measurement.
{"formula": "Hf2NbN3", "space_group": "C2/m", "property": "optical response and colour of a metal", "method": {"name": "r²SCAN", "program": "dft", "known_error": "In our tests on 21 metals, its reflectance near 633 nm missed the measured one by 4 percentage points in the median, but by 19 to 28 in copper, TiN and AuAl₂, and in an earlier test by 38 in VN."}, "notes": ["The spectrum is that of independent particles, without local fields or spin–orbit coupling. The free electrons' damping isn't calculated, but taken as 0.1 eV. The transitions between bands are smeared by 0.1 eV, and their lifetimes, which would smooth peaks and dips, are left out.", "A reflectance is a flat surface's at normal incidence, and the colour is that of its mirror reflection in daylight. They and ε are means over polarisations. The film is free-standing and has that mean ε, and the sunlight is AM1.5G. The sphere is far smaller than the wavelength, and a value for a range is a mean over photon energy.", "The lowest plasmon is taken as the first energy at which ε₁ rises through zero with an ε₂ under 2, or under 5 if that zero is sharp. The strongest peak of energy loss can lie far higher. Over 8 eV ε₁ often grazes zero, so the plasmon can be many eV wide, and another zero could have counted. Its energy hasn't been tested against measurement."], "values": {"unscreened_plasma_energy_of_free_electrons_eV": 6.65, "least_unscreened_plasma_energy_over_polarisations_eV": 5.53, "polarisation_of_plasmon_and_onset": "in the direction in which the crystal conducts best", "lowest_plasmon_eV": 16.55, "interband_onset_eV": null, "reflectance_percent": {"450 nm": 69, "550 nm": 77, "633 nm": 80, "650 nm": 81}, "permittivity_at_633_nm": {"ε1": -19, "ε2": 12}, "interband_ε2": {"0.5 eV": 41, "0.75 eV": 24, "1 eV": 47, "1.25 eV": 49, "1.5 eV": 29, "2 eV": 11, "3 eV": 4.0, "5 eV": 3.2}, "plasmonic_quality_−ε1/ε2_at_633_nm": 1.6, "colour_CIELAB": {"L*": 90, "a*": -1, "b*": 7, "C*": 7}, "sunlight_absorbed_by_an_opaque_piece_percent": 23, "daylight_through_a_10_nm_film_percent": 33, "width_of_hyperbolic_range_eV": 0.0, "absorption_of_a_small_sphere_in_water_um2_per_um3": {"400 to 700 nm": 27, "700 to 1350 nm": 2.3}, "mean_interband_ε2_from_800_to_2500_nm": 38}, "structure": {"cell": {"a": 5.524, "b": 9.51, "c": 5.49, "beta": 109.35}, "sites": [["Hf", "2a", 0, 0, 0], ["Hf", "2d", 0, 0.5, 0.5], ["Hf", "4g", 0, 0.3296, 0], ["Nb", "4h", 0, 0.1617, 0.5], ["N", "4i", 0.2609, 0, 0.7617], ["N", "8j", 0.248, 0.3352, 0.755]], "relaxed_in": "r²SCAN", "starting_structure": "a calculated one from the Alexandria database"}, "ground_state": {"method": "r²SCAN", "program": "dft", "energy_above_hull_meV_per_atom": 73, "magnetic_order": "none"}, "notes_on_the_results": {"notes": ["The free electrons' plasma energy is 6.65 eV (7.4 at 19° from a, 6.9 along b and 5.5 at 38° from c). The plasmon is given for light polarised in the direction in which the crystal conducts best. That polarisation's ε₁ first rises through zero at 3.82 eV, but with an ε₂ of 2.5 that is too damped to count as a plasmon. With such a loss a zero counts only if its width is under a fifth of its energy, and this one's width is 1.06 eV. The lowest zero that is sharp, or has little loss, is the plasmon at 16.55 eV.", "Up to 8 eV, the mean ε₂ of the transitions between bands has a local peak of 55 at 1.2 eV. For light polarised in the direction in which the crystal conducts best, the ε₂ of the transitions between bands is already over 1 at 0.3 eV, the lowest energy that is looked at, so no onset is given. A clear window, in which it stays under 1 just above the plasmon, is looked for only where the plasmon lies under 5 eV.", "At 633 nm, depending on the polarisation, the reflectance runs from 79 to 83%, a contrast of 5 points by the unrounded values.", "Between 0.5 and 5 eV, a small sphere of it in water absorbs with its most prominent peak at 3.33 eV, where its cross-section for each volume is 103 μm² per μm³ and ε is −2.4 + 2.8i for the polarisation that absorbs most. The sphere's plasmon needs ε₁ near −3.5 and a small ε₂.", "From 0.83 eV to 1.20 eV, ε₁ is negative for one polarisation and positive for another, and that is the widest of several such stretches. But to count as hyperbolic it has to be larger in size than ε₂ in both, and no such range is 0.05 eV wide. Within that stretch it comes nearest at 0.96 eV, where ε is −43 + 33i at 3° from a and 32 + 33i nearly perpendicular to the ab plane."]}, "run_times": {"this_property": ["r²SCAN single point with independent-particle optics (12 atoms, 8×8×8 k-mesh, 157 bands, k·p interpolation between the k-points): 1.8 min on 16 vCPUs (Intel Xeon)."]}}